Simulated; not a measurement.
{"title": "SiHCl₃(g) → SiHCl₂* + Cl*, at two bonded surface atoms (bare Ge and bare Ge) on otherwise H-covered Ge(110)", "sort": "dissociative adsorption", "process": "epitaxy on Ge from the vapour, or its doping, pretreatment or contamination", "equation": "SiHCl₃(g) → SiHCl₂* + Cl*", "surface": "H-covered Ge(110): unreconstructed. Each dangling bond bears H, except at the reacting site. The site is two bonded surface atoms (Ge and Ge), which are bare. What it costs to uncover a site isn't counted. In the equation, * marks a group on the surface.", "molecules": ["trichlorosilane"], "series": [{"series": "dissociative adsorption, as the crystal changes (reaction: SiHCl₃(g) → SiHCl₂* + Cl*; face: (110); cover of the other sites: H; site: two bonded surface atoms)", "what_changes": "the crystal", "here": "Ge, at two bonded surface atoms (bare Ge and bare Ge)"}, {"series": "dissociative adsorption, as the reaction changes (crystal: Ge; face: (110); cover of the other sites: H; at two bonded surface atoms (bare Ge and bare Ge))", "what_changes": "the reaction", "here": "SiHCl₃(g) → SiHCl₂* + Cl*"}, {"series": "dissociative adsorption, as the face changes (reaction: SiHCl₃(g) → SiHCl₂* + Cl*; crystal: Ge; cover of the other sites: H)", "what_changes": "the face", "here": "(110), at two bonded surface atoms (bare Ge and bare Ge)"}], "method": {"slab": "The slab has 5 atomic layers, and was built at the bulk's r²SCAN+rVV10 lattice constants. Its lowest layer is held, as is the underside's ending of H. The top's reconstruction and cover were chosen, and weren't tested against others. For this record DFT relaxed all but the 24 held atoms of the slab's 82 (Ge₆₀H₂₂), in a periodic cell of 12.00 by 11.31 Å at 90° (1.36 nm²) that is 27.5 Å high.", "dft": "Plane-wave PAW DFT in our DFT code, with a cutoff of 510 eV (around which the plane waves fade out), a 2×2 mesh of k-points shifted from Γ by 0.5 and 0.5 of a step, Gaussian smearing of 0.02 eV and a dipole correction. Each gas is one molecule in a box, at the same cutoff. Structures were converged on r²SCAN+rVV10's own forces, to 0.03 eV/Å unless a doubt says otherwise, by our optimiser, in which a learned potential only chooses the next point. Each energy is then a single point with a search for lower electronic states, magnetic ones included. The values in HSE06-D3(BJ), rev-vdW-DF2 and RPBE are such single points on r²SCAN+rVV10's structures, and not those methods' own minima or saddles. RPBE has no dispersion term, so can put a state that dispersion binds, as it does a large adsorbed molecule, far too high.", "search": "Paths were searched with the potential PET-MAD (PET-MAD-S 1.6, learned from r²SCAN without spin), with D3(BJ) added. From 2 choices of reacting atoms it relaxed 112 poses with the bonds half made, tried to climb from 18 of them to saddles, and drove the bonds from 10 other starts, and found 7 paths, repeats included. 4 of the lowest paths were then tried in DFT. The record gives one that runs downhill from the gas if there is one, and otherwise the lowest, preferring those without side reactions. Each saddle has a negative curvature in DFT, and was followed down on both sides. A lower path, or another reaction altogether, may exist. Any barrier between the gas and the path's start wasn't searched for in DFT.", "clusters": "A value “on a cluster” is the slab's in HSE06-D3(BJ), plus the named method's less HSE06-D3(BJ)'s on H13Cl3Ge6Si, which is cut from each structure around the reacting atoms, with H on its 10 cut bonds. A gas is its own cluster. Those runs are our DFT code's, all-electron and scalar-relativistic, with the functionals in x2c-TZVPPall with added diffuse functions, and with no counterpoise correction. Whatever the cluster leaves out, such as most of a molecule's binding by dispersion, stays the hybrid's. As a test of the cut, the change from r²SCAN+rVV10 to HSE06-D3(BJ) in the barrier differs by 0.01 eV between cluster and slab, or 2% of that value.", "zero_point_terms": "They are harmonic, from the vibrations of 13 atoms at and around the reacting bonds, with all the others held. Each is for r²SCAN+rVV10's own states, and needn't suit a method whose value is between others.", "warnings": "The optimiser's points go through the program's interface for dynamics, which can warn of a trajectory's energy whenever the search jumps to an unrelated structure. A real change of electronic state at a given structure shows against its single point, and is then listed as a doubt."}, "known_errors": ["This sort of step missed our check against measurements. Against 3 measured activation energies of hydrides' and HCl's sticking on Si(001) and Ge(001), with zero-point terms added and the lowest of our mechanisms for each, r²SCAN+rVV10 was off by 0.33 eV on average (98% of their mean size), and too low in each. On the same structures the error was 0.26 eV (77%) in HSE06-D3(BJ), 0.21 eV (62%) in rev-vdW-DF2, 0.19 eV (57%) in RPBE. An apparent activation energy of sticking is only a rough measure of the saddle's energy from the gas.", "In 94 random steps of this kind, a second search with two to four times the tries found a path more than 0.1 eV lower, or one with no barrier, in 6, where barriers averaged 1.0 eV. Six slower ones hadn't ended, and neither search can find a mechanism that wasn't among its routes.", "On our structures, mostly of non-metals, VASP's single points repeated 133 of r²SCAN+rVV10's barriers to 0.008 eV on average (1% of their mean size), and 159 reaction energies to 0.012 eV (1%). A finer k-mesh moved such values by under 0.01 eV on average (under 1%), and by 0.17 eV at most.", "Energies are electronic ones, extrapolated to no smearing, with no zero-point, thermal or entropy terms and no spin–orbit coupling. They hold for this slab and coverage, and the slab's size wasn't varied for this case."], "reacting_bonds": {"site_and_mechanism": "SiHCl₂ goes to a surface Ge atom and Cl to the other", "bonds_to_form": ["Si83–Ge8", "Cl84–Ge4"], "bonds_to_break": ["Si83–Cl84"]}, "outcome": "One saddle was found on the path.", "values": [{"quantity": "barrier", "definition": "The energy of the saddle less that of the path's start.", "eV": {"r²SCAN+rVV10": 0.46, "HSE06-D3(BJ)": 0.48, "rev-vdW-DF2": 0.55, "RPBE": 0.7, "ωB97M-V on a cluster": 0.55}, "agreement": "The slab's 3 methods with dispersion span 0.09 eV, or 20% of r²SCAN+rVV10's value.", "zero_point_term_to_add_eV": {"r²SCAN+rVV10": -0.01}}, {"quantity": "saddle's energy from the gas", "definition": "The energy of the saddle less that of the reactants apart. It's negative where the saddle lies below the gas's level.", "eV": {"r²SCAN+rVV10": 0.1, "HSE06-D3(BJ)": -0.05, "rev-vdW-DF2": 0.23, "RPBE": 0.94, "ωB97M-V on a cluster": 0.06}, "agreement": "The slab's 3 methods with dispersion disagree on the sign, and span 0.28 eV. RPBE, without dispersion, has the same sign as r²SCAN+rVV10.", "zero_point_term_to_add_eV": {"r²SCAN+rVV10": 0.0}}, {"quantity": "reverse barrier", "definition": "The energy of the saddle less that of the path's end.", "eV": {"r²SCAN+rVV10": 1.69, "HSE06-D3(BJ)": 1.79, "rev-vdW-DF2": 1.47, "RPBE": 1.32, "ωB97M-V on a cluster": 1.8}, "agreement": "The slab's 3 methods with dispersion span 0.32 eV, or 19% of r²SCAN+rVV10's value.", "zero_point_term_to_add_eV": {"r²SCAN+rVV10": -0.03}}, {"quantity": "largest rise", "definition": "Each method's own largest rise from one state to a later one, between the reactants and the products, among the states that it calculated. In r²SCAN+rVV10 it's from the path's start to the saddle.", "eV": {"r²SCAN+rVV10": 0.46, "HSE06-D3(BJ)": 0.48, "rev-vdW-DF2": 0.55, "RPBE": 0.94, "ωB97M-V on a cluster": 0.55}, "agreement": "The slab's 3 methods with dispersion span 0.09 eV, or 20% of r²SCAN+rVV10's value.", "zero_point_term_to_add_eV": {"r²SCAN+rVV10": -0.01}}, {"quantity": "adsorption energy", "definition": "The energy of the path's start less that of the reactants apart. It's negative where the gas binds, before it reacts. Only places near the reacting sites were searched.", "eV": {"r²SCAN+rVV10": -0.36, "HSE06-D3(BJ)": -0.52, "rev-vdW-DF2": -0.32, "RPBE": 0.24, "ωB97M-V on a cluster": -0.49}, "agreement": "The slab's 3 methods with dispersion agree on the sign, and span 0.20 eV, or 56% of r²SCAN+rVV10's value. RPBE, without dispersion, has the opposite sign to r²SCAN+rVV10.", "zero_point_term_to_add_eV": {"r²SCAN+rVV10": 0.01}}, {"quantity": "reaction energy", "definition": "The energy of the path's end less that of the reactants apart. It's negative where the step releases energy. The product is the minimum in which this path ends, and may not be the lowest.", "eV": {"r²SCAN+rVV10": -1.59, "HSE06-D3(BJ)": -1.84, "rev-vdW-DF2": -1.24, "RPBE": -0.38, "ωB97M-V on a cluster": -1.75}, "agreement": "The slab's 3 methods with dispersion agree on the sign, and span 0.60 eV, or 38% of r²SCAN+rVV10's value. RPBE, without dispersion, has the same sign as r²SCAN+rVV10.", "zero_point_term_to_add_eV": {"r²SCAN+rVV10": 0.02}}], "rate_constants": {"about": "log₁₀ of rates in s⁻¹ over one saddle at one site, by harmonic transition-state theory. Each takes its method's energies, and r²SCAN+rVV10's quantum vibrations of the atoms that the zero-point terms cover, with those under 50 cm⁻¹ raised to that. The spread is that of the methods with dispersion. It isn't the whole error, since tunnelling, other paths, anharmonic motion and the other atoms' entropy are left out. None is given where a barrier is too low for the theory, or from a molecule that the method binds by under 3kT. They haven't been checked against measurements, and aren't rates of growth or etching.", "tables": [{"of": "From the gas over the saddle. It's for a free site and an ideal gas at 1 Torr, and holds while adsorbed molecules mostly desorb again. None is given where they would mostly fill the site.", "rates": [{"celsius": 300, "log10_per_second": {"r²SCAN+rVV10": -0.7, "HSE06-D3(BJ)": 0.5, "rev-vdW-DF2": -1.9, "RPBE": -8.1, "ωB97M-V on a cluster": -0.4}, "spread_in_decades": 2.4}, {"celsius": 400, "log10_per_second": {"r²SCAN+rVV10": -0.5, "HSE06-D3(BJ)": 0.6, "rev-vdW-DF2": -1.4, "RPBE": -6.8, "ωB97M-V on a cluster": -0.2}, "spread_in_decades": 2.0}, {"celsius": 500, "log10_per_second": {"r²SCAN+rVV10": -0.3, "HSE06-D3(BJ)": 0.7, "rev-vdW-DF2": -1.1, "RPBE": -5.7, "ωB97M-V on a cluster": 0.0}, "spread_in_decades": 1.8}]}, {"of": "From the path's start over the saddle. The molecule can desorb instead, so this doesn't rank gases by how readily they react.", "rates": [{"celsius": 300, "log10_per_second": {"r²SCAN+rVV10": 7.7, "HSE06-D3(BJ)": 7.5, "rev-vdW-DF2": 6.9, "RPBE": null, "ωB97M-V on a cluster": 6.9}, "spread_in_decades": 0.8}, {"celsius": 400, "log10_per_second": {"r²SCAN+rVV10": 8.2, "HSE06-D3(BJ)": 8.1, "rev-vdW-DF2": 7.6, "RPBE": null, "ωB97M-V on a cluster": 7.6}, "spread_in_decades": 0.6}, {"celsius": 500, "log10_per_second": {"r²SCAN+rVV10": 8.7, "HSE06-D3(BJ)": 8.6, "rev-vdW-DF2": 8.1, "RPBE": null, "ωB97M-V on a cluster": 8.1}, "spread_in_decades": 0.6}]}, {"of": "Backwards from the path's end over the saddle.", "rates": [{"celsius": 300, "log10_per_second": {"r²SCAN+rVV10": -2.2, "HSE06-D3(BJ)": -3.1, "rev-vdW-DF2": -0.3, "RPBE": 1.0, "ωB97M-V on a cluster": -3.2}, "spread_in_decades": 2.9}, {"celsius": 400, "log10_per_second": {"r²SCAN+rVV10": 0.0, "HSE06-D3(BJ)": -0.8, "rev-vdW-DF2": 1.7, "RPBE": 2.8, "ωB97M-V on a cluster": -0.8}, "spread_in_decades": 2.5}, {"celsius": 500, "log10_per_second": {"r²SCAN+rVV10": 1.7, "HSE06-D3(BJ)": 0.9, "rev-vdW-DF2": 3.1, "RPBE": 4.0, "ωB97M-V on a cluster": 0.9}, "spread_in_decades": 2.2}]}]}, "states": {"about": "All of these are r²SCAN+rVV10's, unless a key names another method. An atom's number is its place in the cell, and a bonded neighbour is any atom within about 1.3 times the sum of the covalent radii, which at a saddle can be a mere contact. Energies count from the surface before the step, with any arriving gas far away. An imaginary wavenumber is from DFT's curvature along a direction that the optimiser's model gave, so its size is a lower limit. Stiff vibrations are the harmonic ones above 1300 cm⁻¹, of the atoms around the reacting bonds alone. Bader's charges are left out where their basins were doubtful, and on a slab with covalent bonds between like atoms, where their signs can mislead. Löwdin's are on another scale, and are too positive by the electrons that their orbitals miss, as their mean shows. A slab's gap and edges are those of the whole thin slab at its k-points, surface states and underside included, so they aren't the material's own. Those points omit Γ, so they can overstate even the slab's gap, and serve only to compare states. Where a molecule has no bound empty level, its LUMO is a state of its box. The dipole is the whole cell's, and is positive where its positive end is on top.", "in_order": [{"state": "the surface before the step", "is": "a minimum", "stiff_vibrations_per_cm": [2015, 2043], "bonded_neighbours_Å": {"Ge4": "Ge8 2.43, Ge7 2.43, Ge16 2.43", "Ge8": "Ge4 2.43, Ge5 2.50, Ge20 2.57"}, "loewdin_charges_e": {"Ge4": 0.18, "Ge8": -0.08, "mean of all atoms": 0.03}, "gap_eV": {"r²SCAN+rVV10": 0.98, "HSE06-D3(BJ)": 1.33}, "band_edges_from_the_vacuum_eV": {"r²SCAN+rVV10": {"highest_filled": -5.0, "lowest_empty": -4.02}, "HSE06-D3(BJ)": {"highest_filled": -5.14, "lowest_empty": -3.81}}, "dipole_e_Å": -0.06}, {"state": "the arriving gas", "is": "a molecule of SiHCl₃", "lengths_Å": {"Si83–Cl84": 2.03}, "stiff_vibrations_per_cm": [2303], "bonded_neighbours_Å": {"Si83": "H87 1.47, Cl86 2.03, Cl84 2.03, Cl85 2.03", "Cl84": "Si83 2.03"}, "loewdin_charges_e": {"Si83": 1.09, "Cl84": -0.22, "mean of all atoms": 0.07}, "homo_lumo_gap_eV": {"r²SCAN+rVV10": 7.45, "HSE06-D3(BJ)": 8.21}}, {"state": "the path's start", "is": "a minimum", "energy_eV": -0.36, "lengths_Å": {"Si83–Ge8": 3.97, "Cl84–Ge4": 3.14, "Si83–Cl84": 2.05}, "stiff_vibrations_per_cm": [2017, 2029, 2307], "bonded_neighbours_Å": {"Ge4": "Ge7 2.44, Ge8 2.44, Ge16 2.44", "Ge8": "Ge4 2.44, Ge5 2.50, Ge20 2.55", "Si83": "H87 1.46, Cl86 2.02, Cl85 2.03, Cl84 2.05", "Cl84": "Si83 2.05"}, "loewdin_charges_e": {"Ge4": 0.19, "Ge8": -0.12, "Si83": 1.07, "Cl84": -0.18, "mean of all atoms": 0.03}, "gap_eV": {"r²SCAN+rVV10": 1.15, "HSE06-D3(BJ)": 1.5}, "dipole_e_Å": 0.04}, {"state": "the saddle", "is": "a saddle", "energy_eV": 0.1, "lengths_Å": {"Si83–Ge8": 2.78, "Cl84–Ge4": 2.53, "Si83–Cl84": 2.23}, "angles_deg": {"Cl84–Si83–Ge8": 80, "Si83–Cl84–Ge4": 96}, "imaginary_wavenumber_per_cm": 74, "stiff_vibrations_per_cm": [2038, 2046, 2237], "bonded_neighbours_Å": {"Ge4": "Ge8 2.42, Ge16 2.43, Ge7 2.44, Cl84 2.53", "Ge8": "Ge4 2.42, Ge5 2.46, Ge20 2.47, Si83 2.78", "Si83": "H87 1.47, Cl86 2.06, Cl85 2.09, Cl84 2.23, Ge8 2.78", "Cl84": "Si83 2.23, Ge4 2.53"}, "loewdin_charges_e": {"Ge4": 0.23, "Ge8": -0.13, "Si83": 0.94, "Cl84": -0.13, "mean of all atoms": 0.03}, "gap_eV": {"r²SCAN+rVV10": 1.66, "HSE06-D3(BJ)": 2.04}, "dipole_e_Å": -0.39}, {"state": "the path's end", "is": "a minimum", "energy_eV": -1.59, "lengths_Å": {"Si83–Ge8": 2.4, "Cl84–Ge4": 2.2, "Si83–Cl84": 4.35}, "stiff_vibrations_per_cm": [2059, 2072, 2247], "bonded_neighbours_Å": {"Ge4": "Cl84 2.20, Ge7 2.44, Ge8 2.44, Ge16 2.44", "Ge8": "Si83 2.40, Ge5 2.44, Ge4 2.44, Ge20 2.45", "Si83": "H87 1.47, Cl85 2.05, Cl86 2.05, Ge8 2.40", "Cl84": "Ge4 2.20"}, "loewdin_charges_e": {"Ge4": 0.31, "Ge8": -0.07, "Si83": 0.81, "Cl84": -0.28, "mean of all atoms": 0.03}, "gap_eV": {"r²SCAN+rVV10": 2.1, "HSE06-D3(BJ)": 2.46}, "dipole_e_Å": -0.32}]}, "structures": {"about": "Positions in Å of the reacting groups and the atoms that hold them, with the vacuum along +z. The slab is periodic in its plane, so two bonded atoms may be printed a cell apart. The minima and saddles are r²SCAN+rVV10's.", "the path's start": "Ge4 2.22 4.62 14.85; Ge5 5.94 4.32 15.20; Ge7 0.04 5.66 15.14; Ge8 4.10 5.96 15.63; Ge16 2.03 2.81 13.22; Ge20 3.96 7.00 13.31; Si83 2.29 4.39 18.79; Cl84 1.73 2.93 17.46; Cl85 1.25 4.10 20.51; Cl86 4.27 4.23 19.14; H87 1.96 5.70 18.22", "the saddle": "Ge4 2.10 4.49 14.87; Ge5 5.93 4.29 15.18; Ge7 -0.03 5.65 15.15; Ge8 4.03 5.84 15.41; Ge16 1.99 2.73 13.20; Ge20 4.02 7.09 13.28; Si83 3.17 5.68 18.04; Cl84 2.41 3.73 17.27; Cl85 2.38 5.27 19.94; Cl86 5.16 5.83 18.55; H87 2.36 6.87 17.72", "the path's end": "Ge4 1.99 4.32 15.13; Ge5 6.00 4.26 15.21; Ge7 -0.05 5.66 15.19; Ge8 4.02 5.68 15.24; Ge16 2.00 2.81 13.21; Ge20 4.00 7.09 13.24; Si83 3.99 6.86 17.33; Cl84 2.01 3.00 16.90; Cl85 2.30 6.41 18.40; Cl86 5.63 6.29 18.42; H87 4.04 8.33 17.23"}, "run_times": ["relaxations with the learned potential PET-MAD and D3(BJ) (82 atoms): 18 s on 8 vCPUs (Intel Xeon).", "search for the step's paths with the learned potential PET-MAD and D3(BJ) (87 atoms): 865 s on 16 vCPUs (Intel Xeon).", "r²SCAN+rVV10 relaxation in our DFT code, with the learned potential PET-MAD choosing the steps, 4 runs (82 to 87 atoms): 109 to 131 s each on 16 vCPUs (AMD EPYC).", "r²SCAN+rVV10 single point in our DFT code, with a search for lower electronic states, 7 runs (82 to 87 atoms): 182 to 293 s each on 16 vCPUs (AMD EPYC).", "r²SCAN+rVV10 relaxation of a molecule in our DFT code, with the learned potential PET-MAD choosing the steps (5 atoms): 15 s on 8 vCPUs (AMD EPYC).", "r²SCAN+rVV10 single point of a molecule in our DFT code, with a search for lower electronic states (5 atoms): 18 s on 8 vCPUs (AMD EPYC).", "r²SCAN+rVV10 search for saddles and their ends in our DFT code, with the learned potential PET-MAD choosing the steps (87 atoms): 1,967 s on 16 vCPUs (AMD EPYC).", "rev-vdW-DF2 single point of a molecule in our DFT code, with a search for lower electronic states (5 atoms): 12 s on 8 vCPUs (AMD EPYC).", "RPBE single point of a molecule in our DFT code, with a search for lower electronic states (5 atoms): 7 s on 8 vCPUs (AMD EPYC).", "HSE06-D3(BJ) single point of a molecule in our DFT code, with a search for lower electronic states (5 atoms): 16 s on 8 vCPUs (AMD EPYC).", "rev-vdW-DF2 single point in our DFT code, with a search for lower electronic states (82 atoms): 182 s on 16 vCPUs (AMD EPYC).", "RPBE single point in our DFT code, with a search for lower electronic states (82 atoms): 160 s on 16 vCPUs (Intel Xeon).", "HSE06-D3(BJ) single point in our DFT code, with a search for lower electronic states (82 atoms): 23 s on one H200.", "rev-vdW-DF2 single points on 3 structures in our DFT code, with a search for lower electronic states (87 atoms): 413 s on 16 vCPUs (AMD EPYC).", "RPBE single points on 3 structures in our DFT code, with a search for lower electronic states (87 atoms): 305 s on 16 vCPUs (AMD EPYC).", "HSE06-D3(BJ) single points on 3 structures in our DFT code, with a search for lower electronic states (87 atoms): 71 s on one H200.", "r²SCAN+rVV10 force constants by finite differences in our DFT code, 4 runs (82 to 87 atoms): 974 to 1,688 s each on 16 vCPUs (AMD EPYC).", "r²SCAN+rVV10 force constants by finite differences in our DFT code (5 atoms): 65 s on 8 vCPUs (AMD EPYC).", "single points of a molecule or a capped cluster in HSE06-D3(BJ), ωB97M-V, r²SCAN+rVV10, in a triple-zeta basis, in our DFT code, 5 runs (5 to 23 atoms): 5 to 57 s each on 8 vCPUs (AMD EPYC, Intel Xeon)."]}